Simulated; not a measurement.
{"formula": "CaSn2O5", "space_group": "Cmcm", "property": "phonon spectrum", "method": {"name": "harmonic phonons by finite displacements in r²SCAN", "program": "The DFT code for the forces and phonopy 4.13 for the interpolation, with our own scripts for the force constants and sums", "known_error": "In our tests of r²SCAN on insulators without moments, the highest optical frequency at Γ, without any longitudinal shift, was typically 1.3% from the measured one (91 crystals) and the entropy at 298 K 1.2% (62), with nine in ten within about 6 and 4%, but one soft polar mode was 30% too low."}, "notes": ["The force constants are from frozen waves at 6 distinct wavevectors, on a superlattice that is at least 7 Å across.", "The LO–TO splitting is from Born charges and ε∞ found by perturbation theory with r²SCAN.", "The optical frequencies at Γ are without the shift of the longitudinal modes.", "On a superlattice under 10 Å across the displacements may be off by 5% or more, since it has few of the long waves on which they rest.", "The sums over the modes are given whether or not the crystal survives to each temperature, and leave out anharmonicity and thermal expansion.", "An instability between the calculated wavevectors could be missed, as could a weak one to a uniform strain.", "The Debye temperature is that of a Debye spectrum with the same mean frequency, and can lie far from the usual one, which rests on the sound waves.", "The dispersion's lines are in the reciprocal axes of the conventional cell, and run from Γ up to the wave that doubles the primitive cell. A point with * is interpolated, which is least sure for the lowest branches, and can make a real mode imaginary. At ζ = 0 the longitudinal modes have their shift for that direction. On a superlattice under 10 Å across, a low mode with * can be off by half or more, as one was in our test of HfVGe.", "Wavevectors q are in the reciprocal axes of the conventional cell. After ≡ comes the shortest equivalent one.", "The values leave out spin–orbit coupling.", "The remaining notes are on the crystal's structure and ground state.", "The gap of an oxide of Zn, Cd, In or tetravalent Sn in r²SCAN is often half the real one."], "values": {"has_imaginary_modes": false, "highest_frequency_cm-1": 749, "optical_frequencies_at_gamma_cm-1": [77, 84, 87, 103, 130, 145, 155, 159, 161, 175, 180, 191, 220, 228, 243, 258, 269, 277, 303, 306, 344, 346, 354, 355, 358, 369, 399, 416, 421, 438, 444, 478, 524, 526, 533, 536, 546, 569, 594, 650, 670, 677, 677, 735, 736], "highest_longitudinal_frequency_at_gamma_cm-1": 748, "frequencies_at_zone_boundary_cm-1": {"q = (0, 0, 1/2)": [41, 41, 63, 63, 94, 94, 96, 96, 138, 138, 173, 173, 174, 174, 213, 213, 224, 224, 272, 272, 304, 304, 337, 337, 348, 348, 365, 365, 390, 390, 419, 419, 441, 441, 534, 534, 535, 535, 543, 543, 602, 602, 677, 677, 678, 678, 736, 736], "q = (1, 0, 0) ≡ (0, 1, 0)": [48, 84, 95, 102, 110, 113, 118, 121, 131, 132, 133, 168, 169, 173, 195, 221, 228, 238, 252, 265, 265, 285, 311, 324, 326, 342, 375, 378, 403, 415, 421, 461, 468, 472, 509, 521, 530, 532, 535, 540, 544, 561, 676, 677, 680, 725, 739, 749], "q = (1, 0, 1/2) ≡ (0, 1, 1/2)": [65, 65, 106, 106, 111, 111, 122, 122, 125, 125, 149, 149, 170, 170, 216, 216, 225, 225, 258, 258, 283, 283, 324, 324, 344, 344, 354, 354, 418, 418, 438, 438, 466, 466, 516, 516, 534, 534, 536, 536, 553, 553, 676, 676, 698, 698, 747, 747], "q = (1/2, 1/2, 0)": [88, 100, 117, 129, 131, 132, 138, 158, 160, 176, 187, 197, 214, 246, 259, 260, 269, 274, 285, 295, 295, 304, 313, 314, 318, 320, 348, 351, 359, 376, 379, 396, 412, 453, 460, 468, 478, 526, 532, 533, 613, 625, 670, 673, 682, 695, 724, 736], "q = (1/2, 1/2, 1/2)": [105, 105, 115, 115, 129, 129, 151, 151, 163, 163, 208, 208, 220, 220, 247, 247, 278, 278, 286, 286, 302, 302, 320, 320, 322, 322, 349, 349, 366, 366, 384, 384, 433, 433, 464, 464, 500, 500, 537, 537, 619, 619, 671, 671, 688, 688, 731, 731]}, "dispersion_cm-1": {"(ζ, 0, 0)": {"ζ = 0": [0, 0, 0, 77, 84, 87, 103, 130, 145, 155, 159, 163, 175, 180, 191, 220, 243, 258, 258, 269, 277, 303, 306, 344, 346, 354, 355, 358, 369, 399, 421, 438, 444, 458, 478, 524, 526, 533, 546, 569, 594, 650, 670, 674, 677, 677, 735, 736], "ζ = 1/2*": [91, 99, 121, 127, 129, 135, 146, 151, 154, 158, 186, 223, 224, 236, 239, 256, 277, 280, 288, 292, 297, 306, 314, 315, 317, 318, 349, 357, 357, 364, 380, 402, 412, 452, 462, 467, 478, 526, 532, 533, 612, 625, 671, 674, 681, 693, 724, 735], "ζ = 1": [48, 84, 95, 102, 110, 113, 118, 121, 131, 132, 133, 168, 169, 173, 195, 221, 228, 238, 252, 265, 265, 285, 311, 324, 326, 342, 375, 378, 403, 415, 421, 461, 468, 472, 509, 521, 530, 532, 535, 540, 544, 561, 676, 677, 680, 725, 739, 749]}, "(0, ζ, 0)": {"ζ = 0": [0, 0, 0, 77, 84, 87, 103, 130, 145, 155, 159, 161, 175, 180, 191, 220, 228, 243, 258, 269, 278, 303, 306, 346, 351, 355, 358, 369, 369, 416, 421, 438, 444, 478, 501, 524, 526, 533, 536, 546, 569, 597, 650, 677, 677, 735, 736, 748], "ζ = 1/2*": [32, 61, 83, 91, 92, 103, 108, 124, 124, 139, 147, 164, 168, 177, 221, 221, 225, 228, 254, 270, 271, 295, 314, 331, 336, 340, 372, 375, 385, 415, 421, 449, 457, 476, 513, 514, 532, 534, 536, 545, 550, 578, 667, 676, 677, 731, 738, 749], "ζ = 1": [48, 84, 95, 102, 110, 113, 118, 121, 131, 132, 133, 168, 169, 173, 195, 221, 228, 238, 252, 265, 265, 285, 311, 324, 326, 342, 375, 378, 403, 415, 421, 461, 468, 472, 509, 521, 530, 532, 535, 540, 544, 561, 676, 677, 680, 725, 739, 749]}, "(0, 0, ζ)": {"ζ = 0": [0, 0, 0, 77, 84, 87, 103, 130, 145, 155, 159, 161, 175, 180, 191, 220, 228, 243, 258, 277, 303, 305, 328, 344, 346, 354, 358, 369, 377, 399, 416, 421, 438, 444, 524, 526, 533, 536, 546, 569, 594, 600, 670, 677, 677, 685, 735, 736], "ζ = 1/4*": [20, 32, 50, 62, 88, 90, 94, 131, 132, 148, 162, 167, 179, 183, 190, 222, 227, 238, 255, 290, 290, 310, 331, 342, 346, 351, 361, 367, 382, 396, 417, 421, 439, 443, 529, 529, 533, 535, 543, 559, 599, 601, 672, 677, 677, 683, 735, 736], "ζ = 1/2": [41, 41, 63, 63, 94, 94, 96, 96, 138, 138, 173, 173, 174, 174, 213, 213, 224, 224, 272, 272, 304, 304, 337, 337, 348, 348, 365, 365, 390, 390, 419, 419, 441, 441, 534, 534, 535, 535, 543, 543, 602, 602, 677, 677, 678, 678, 736, 736]}}, "density_of_states": {"bin_width_cm-1": 40, "percent_of_modes": [0, 2, 8, 10, 6, 6, 7, 10, 8, 5, 5, 6, 3, 6, 2, 2, 4, 4, 4]}, "mean_frequency_cm-1": 354, "mean_frequency_by_element_cm-1": {"Ca": 265, "Sn": 203, "O": 433}, "debye_temperature_of_the_mean_frequency_K": 680, "widest_gap_cm-1": 0, "zero_point_energy_meV_per_atom": 65.9, "vibrational_free_energy_meV_per_atom": {"50 K": 66, "100 K": 64, "200 K": 55, "298 K": 39, "600 K": -47, "1000 K": -217}, "vibrational_entropy_J_per_K_mol_atoms": {"50 K": 1.2, "100 K": 4.6, "200 K": 12.5, "298 K": 19.4, "600 K": 34.4, "1000 K": 46.6}, "isochoric_heat_capacity_J_per_K_mol_atoms": {"50 K": 2.7, "100 K": 7.7, "200 K": 15.2, "298 K": 19.2, "600 K": 23.2, "1000 K": 24.3}, "isochoric_specific_heat_at_298_K_J_per_g_K": 0.429, "mean_on_site_force_constant_N_per_m": {"Ca": 191, "Sn": 390, "O": 209}, "rms_displacement_along_one_axis_at_298_K_Å": {"Ca": 0.076, "Sn": 0.064, "O": 0.093}, "rms_displacement_along_one_axis_at_0_K_Å": {"Ca": 0.044, "Sn": 0.031, "O": 0.058}, "rms_displacement_by_axis_at_298_K_Å": {"Ca": {"a": 0.086, "b": 0.075, "c": 0.065}, "Sn": {"a": 0.067, "b": 0.064, "c": 0.062}, "O": {"a": 0.118, "b": 0.078, "c": 0.076}}}, "structure": {"cell": {"a": 3.946, "b": 10.77, "c": 10.73}, "sites": [["Ca", "4c", 0, 0.1931, 0.25], ["Sn", "8f", 0, 0.1321, 0.5629], ["O", "4c", 0, 0.8034, 0.25], ["O", "8f", 0, 0.0475, 0.1088], ["O", "8f", 0, 0.3068, 0.0524]], "relaxed_in": "r²SCAN", "starting_structure": "a calculated one from the Alexandria database"}, "ground_state": {"method": "r²SCAN", "program": "dft", "energy_above_hull_meV_per_atom": 98, "magnetic_order": "none"}, "notes_on_the_results": {"notes": ["The zone's boundary is listed only where a wave doubles the cell. The softest mode there has 61% of its kinetic energy on Sn, 28% on O and 10% on Ca, and moves the atoms mostly along a. O moves furthest.", "The spectrum has no gap wider than 6 cm⁻¹.", "The remaining notes are on the crystal's structure and ground state.", "Another structure of this formula, one built by analogy in space group P-1, lies 29 meV per atom below the crystal."]}, "run_times": {"this_property": ["r²SCAN single point (16 atoms, 96 k-points): 18 s on 4 vCPUs (AMD EPYC).", "r²SCAN single point, 65 runs: from 7 s (16 atoms, 96 k-points) to 25 s (32 atoms, 48 k-points) on 16 vCPUs, summing to 18 min.", "r²SCAN DFPT permittivity and Born charges with their ground state (16 atoms, 80 k-points, further k-points of its own for the field's response): 20 s on 16 vCPUs (AMD EPYC).", "phonopy, phonon spectrum and thermal properties from given force constants (16 atoms): 6 s on 4 vCPUs (AMD EPYC).", "phonopy, phonon density of states from given force constants (16 atoms): 3 s on 4 vCPUs (AMD EPYC).", "phonopy, phonon dispersion from given force constants (16 atoms): 2 s on 4 vCPUs (AMD EPYC).", "Together these used 4.9 vCPU-hours."]}}